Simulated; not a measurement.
{"step": "Si2H6* → 2 SiH3*", "covered_by": "Br*, 10 in the cell, or 7.4 a nm²", "face": "Mo₃Si(110)", "about": "Part of a network of reactions for the thermal atomic layer deposition of Mo3Si on itself. The slab was cut from the crystal at rev-vdW-DF2's lattice (a = 4.891 Å), and is 6.7 Å thick, with its lowest 44% of atoms held and Si outermost. In rev-vdW-DF2 it had the lowest surface energy of 15 endings of 5 low-index faces that aren't polar, each in its smallest cell, at chemical potentials midway between those of the film's equilibria with its two neighbouring solids. In rev-vdW-DF2's tests of this slab with Cl, CO and an adatom, a finer k-mesh than the energies' moved an energy of adsorption by up to 0.008 eV (0.5%), a wider cell (where the site was the same) by 0.005 eV (0.3%), and more held layers by 0.05 eV (3.1%), where the percentages are of those energies' mean size.", "method": "Plane-wave PAW DFT in our DFT code. rev-vdW-DF2 made the structures and vibrations, from starts that learned potentials proposed, and r²SCAN+rVV10, optB88-vdW and RPBE are single points on those structures. optB88-vdW is close kin to rev-vdW-DF2, so their agreement shows little. RPBE has no dispersion, so it binds large fragments too weakly, to the slab and to each other. A star marks what is adsorbed. Energies are electronic, with no zero-point energy unless they say so. PET-MAD ran with D3 dispersion. The slab is Mo48Si24, with its lowest 32 atoms held, in a cell of 1.35 nm² by 22.5 Å, with a dipole correction. Its k-mesh is 2×2 shifted for structures and 3×3 shifted for energies, which are extrapolated from a Gaussian smearing of 0.2 eV. Each energy had a search for lower electronic states. rev-vdW-DF2's also tested for a magnet, and the other methods have spin only where it found one. In a bond or a structure the slab's atoms are marked (s) and the layer's (l), and z is from the slab's highest atom under the layer alone. Atoms count as bonded within 1.22 times the sum of their covalent radii plus 0.1 Å, and hollows of different stacking aren't told apart. Wavenumbers are with the slab held still, so by the reduced mass the stretch of a bond to one of its atoms is too low, by up to about half where that atom is much the lighter. The layer is held still too, so the stretch of a heavy atom's bond to one of its light atoms can be several times too low. The layer's copies are spectators, and whatever the equation names is added to them. Every structure has that same count, which stay whole on the slab but are arranged anew, and its energy is taken against the layer alone, as its own search arranged it, which needn't be the lowest way. What is added can squeeze the spectators into the rest of a small cell, which can cost more than on a wide face at this coverage. Only a metal atom that is added, bare or in a complex, may bond to spectators, and not if one of its ligands is their like. Any other bond to one counts as another species, and so as another step. Whether such a layer would form, or last at a process's temperature, isn't tested here. Each reactant and product is at its lowest found, in a cell of its own with the whole layer. But Si2H6* was sought by landing the free molecule, so a lower form may lie behind a barrier. A path may pass through such a form, and the values still count from the given one.", "the_layer_alone_in_rev-vdW-DF2": {"copies_by_their_bonds": {"Br to 1 Mo and 1 Si": 6, "Br to 1 Mo": 2, "Br to 1 Si": 2}}, "search": "The learned potential PET-MAD began 18 scans and 40 guesses with the bonds half made, tried tops in 80 further arrangements of the spectators, and refined the lowest. DFT tried 2 of its lowest paths, and a lower one may exist. Moves between sites, of the spectators too, are taken to be faster than the step.", "known_errors": ["Against 15 barriers of small molecules on Ru, Rh, Ir and NiAl, derived from measurements (three are those of functionals that match molecular beams, one of them RPBE), the mean absolute error was 0.41 eV (46% of the mean size) in rev-vdW-DF2, 0.50 (55%) in r²SCAN+rVV10, 0.35 (39%) in optB88-vdW and 0.16 (18%) in RPBE. On average rev-vdW-DF2 put the 7 from the gas 0.56 eV (77%) too low, the 5 splittings on the surface 0.29 eV (31%) too low and the 3 recombinations 0.28 eV (22%) too high. In rev-vdW-DF2, 29 differences between them of over 0.2 eV (0.87 on average) were 58% off, and 86% had the right sign. So rev-vdW-DF2 missed our pass mark (0.2 eV and 25%, with differences under 50% off and 85% right in sign). RPBE met it. Trends between faces are barely tested. No measured case had a halogen, a precursor or a large ligand, or was on Mo or a silicide.", "That check is of clean faces. Among spectators only two values were checked, water's binding among O on Ru and CO's barrier to burning among O on Rh (with 0.44 of a layer, against the measured 0.5), and the mean absolute error was 0.18 eV (20% of the mean size) in rev-vdW-DF2, 0.33 (37%) in r²SCAN+rVV10, 0.18 (21%) in optB88-vdW and 0.27 (30%) in RPBE. These are too few for a pass.", "A lower arrangement may exist. A fragment that is no step's reactant has seldom had such a start.", "Of 161 random states and tops on covered faces, a search twice as long from another seed found one lower by over 0.1 eV for 29 (18%), by 1.12 eV at most, and only a higher one for 25. It found one for 1 of the 2 that had none.", "In 14 random cases with no spin in the narrower cells, VASP's r²SCAN+rVV10 gave the saddles' heights over their two ends within 0.008 eV of this program's on average (1.0% of their mean size), and 0.04 eV at worst."], "outcome": "The top is a saddle that was converged on DFT's forces, with a negative curvature along its mode. DFT relaxations from its two sides gave the structures before and after it. Those could stop at 0.05 eV/Å, so either may be a shelf and no true minimum. The saddle's mode hardly changes the reacting Si–Si distance, so it's mainly another motion, such as a turn, a slide or an approach to the slab.", "top_above_the_reactants_eV": {"covered": {"rev-vdW-DF2": 3.16, "r²SCAN+rVV10": 3.36, "optB88-vdW": 3.57, "RPBE": 4.58, "range": "1.42 eV, 39% of their mean size (0.41 eV without RPBE)"}, "clean": {"rev-vdW-DF2": 0.1, "r²SCAN+rVV10": 0.12, "optB88-vdW": 0.1, "RPBE": 0.11}}, "top_above_the_free_molecule_eV": {"covered": {"rev-vdW-DF2": 2.85, "r²SCAN+rVV10": 3.05, "optB88-vdW": 3.16, "RPBE": 4.76, "range": "1.91 eV, 55% of their mean size (0.31 eV without RPBE)", "signs": "agree"}, "clean": {"rev-vdW-DF2": -1.62, "r²SCAN+rVV10": -1.74, "optB88-vdW": -1.43, "RPBE": -0.71}}, "top_above_the_products_eV": {"covered": {"rev-vdW-DF2": 2.38, "r²SCAN+rVV10": 2.67, "optB88-vdW": 2.5, "RPBE": 2.51, "range": "0.29 eV, 12% of their mean size (0.29 eV without RPBE)"}, "clean": {"rev-vdW-DF2": 0.84, "r²SCAN+rVV10": 1.01, "optB88-vdW": 0.67, "RPBE": 0.76}}, "reaction_energy_eV": {"covered": {"rev-vdW-DF2": 0.78, "r²SCAN+rVV10": 0.7, "optB88-vdW": 1.07, "RPBE": 2.08, "range": "1.38 eV, 119% of their mean size (0.37 eV without RPBE)", "signs": "agree"}}, "rise_of_the_top_from_the_clean_face_eV": {"rev-vdW-DF2": 4.47, "r²SCAN+rVV10": 4.79, "optB88-vdW": 4.6, "RPBE": 5.47, "range": "1.00 eV, 21% of their mean size (0.32 eV without RPBE)", "signs": "agree"}, "entrance": {"about": "A rough estimate of what it costs to get through the layer. PET-MAD pressed the molecule through the layer onto the slab and lifted it off in several ways, and DFT relaxed only the highest point of the lowest one or two, with the height of its centre held and springs that keep its bonds from stretching far, which can raise it. A point whose layer then moved by over 0.8 Å is passed over, so the easiest way in may be lower. It lay 2.5 Å from the slab. That is no saddle, it includes any rearranging of the layer, and the factor has no entropy. In rev-vdW-DF2 it takes 0.7 eV/Å to hold it there, so it's on a steep slope, and the top lies elsewhere.", "above_the_free_molecule_eV": {"r²SCAN+rVV10": 0.62, "RPBE": 2.06, "signs": "agree"}, "°C": [200, 300, 400], "log10_Boltzmann_factor": {"rev-vdW-DF2": [-6.9, -5.7, -4.9], "r²SCAN+rVV10": [-6.6, -5.4, -4.6], "optB88-vdW": [-6.9, -5.7, -4.9], "RPBE": [-21.9, -18.1, -15.4], "range": [15.3, 12.7, 10.8], "range_without_RPBE": [0.3, 0.3, 0.3]}}, "rates": {"about": "By transition-state theory, at kT/h over the highest in free energy of the top and the two sides, with no tunnelling, diffusion or count of equivalent paths. Where two fragments meet, a constant is per site, and is to be multiplied by both coverages. The adsorbate's atoms vibrate harmonically on a rigid slab, with imaginary modes and those under 50 cm⁻¹ raised to that, which understates the entropy of what is loosely bound. They leave out the layer's own vibrations and the entropy of its arrangements.", "°C": [200, 300, 400], "forward": {"rev-vdW-DF2_zero_point_change_to_the_top_eV": 0.02, "rev-vdW-DF2_prefactor_over_the_top_at_300_°C_per_s": "3.2e+09", "log10_rate_constant_per_s": {"rev-vdW-DF2": [-24.3, -18.5, -14.4], "r²SCAN+rVV10": [-26.5, -20.3, -15.9], "optB88-vdW": [-28.7, -22.1, -17.5], "RPBE": [-39.5, -31.0, -25.1], "range": [15.2, 12.5, 10.7], "range_without_RPBE": [4.4, 3.6, 3.1]}}, "backward": {"rev-vdW-DF2_zero_point_change_to_the_top_eV": -0.01, "rev-vdW-DF2_prefactor_over_the_top_at_300_°C_per_s": "2.4e+12", "log10_rate_constant_per_s": {"rev-vdW-DF2": [-12.8, -8.4, -5.3], "r²SCAN+rVV10": [-15.9, -11.0, -7.5], "optB88-vdW": [-14.1, -9.5, -6.3], "RPBE": [-14.2, -9.6, -6.3], "range": [3.1, 2.6, 2.2], "range_without_RPBE": [3.1, 2.6, 2.2]}}, "from_the_gas": {"about": "Of an ideal gas that is trapped at every collision, and then either leaves or takes this step, on 15 sites a nm². It assumes a free way to where the path begins, which may be a ready hole in the layer, so the real chance may be orders of magnitude lower, as by the entrance's factor.", "collisions_per_site_and_s_at_10_Pa": [10000.0, 9300.0, 8600.0], "log10_chance_per_collision_if_the_way_in_is_free": {"rev-vdW-DF2": [-36.5, -31.1, -27.3], "r²SCAN+rVV10": [-38.6, -32.8, -28.7], "optB88-vdW": [-39.9, -33.8, -29.6], "RPBE": [-56.9, -47.9, -41.6], "range": [20.4, 16.8, 14.3], "range_without_RPBE": [3.4, 2.7, 2.3]}}}, "in_rev-vdW-DF2": {"apart": {"Si2H6*": "it lies clear of the slab", "SiH3*": "Si to 1 Mo and 1 Si; H to 1 Mo"}, "along_the_path": {"before": {"eV_against_the_top_on_the_structures_mesh": -0.58, "parting_Si1–Si5_Å": 2.7, "bonded": "Si to 2 Mo and 1 Si (×2); H to 1 Mo (×2); H to 1 Si"}, "top": {"eV_against_the_top_on_the_structures_mesh": 0.0, "parting_Si1–Si5_Å": 3.42, "bonded": "Si to 2 Mo and 2 Si; H to 1 Mo (×2); Si to 1 Mo and 1 Si"}, "after": {"eV_against_the_top_on_the_structures_mesh": -0.51, "parting_Si1–Si5_Å": 3.45, "bonded": "Si to 2 Mo and 2 Si; H to 1 Mo (×2); Si to 1 Mo and 1 Si"}}, "at_the_top": {"bonds_to_the_slab_Å": {"Si1–Mo(s)": [2.52, 2.92], "Si1–Si(s)": [2.77, 2.82], "H3–Mo(s)": [1.88], "Si5–Si(s)": [2.28], "Si5–Mo(s)": [2.98], "H6–Mo(s)": [1.9]}, "own_bonds_Å": {"Si1–H2": 1.5, "Si1–H3": 1.7, "Si1–H4": 1.5, "Si5–H6": 1.56, "Si5–H7": 1.49, "Si5–H8": 1.49}, "bader_charge_e": -0.18, "bader_charges_e": {"Si1": 1.6, "H2": -0.63, "H3": -0.54, "H4": -0.61, "Si5": 1.83, "H6": -0.59, "H7": -0.6, "H8": -0.64}, "work_function_eV": {"the_layer_alone": 5.41, "with_it": 5.18}, "wavenumbers_cm-1": "125 140 181 217 279 327 347 418 509 548 606 630 666 891 936 982 1169 1184 1316 1776 2099 2103 2129 2138", "to_the_nearest_spectators_Å": ["H6–Br(l) 2.41", "H3–Br(l) 3.16", "Si1–Br(l) 3.24"], "structure_Å": "Si1 0.00 0.00 1.56; H2 -0.24 -1.20 2.41; H3 -1.62 0.33 1.18; H4 0.28 1.07 2.57; Si5 3.06 -1.51 1.82; H6 2.52 -2.88 1.29; H7 4.17 -1.96 2.71; H8 2.01 -0.91 2.69; Mo(s) -1.96 -0.14 -0.61; Mo(s) 1.16 0.02 -0.68; Si(s) -0.19 -2.22 -0.17; Si(s) -0.23 2.08 -0.26; Mo(s) 2.13 -3.05 -0.56; Si(s) 3.69 -0.68 -0.21; Br(l) 0.43 -4.00 1.76; Br(l) -4.56 0.22 2.32; Br(l) -2.33 -2.20 1.08"}}, "notes": ["Si2H6* is bound differently on the clean face (Si to 2 Mo and 2 Si; H to 1 Mo; Si to 1 Mo and 1 Si; H to 1 Si), so the two faces' values are of unlike states.", "On the clean face, the Si–Si distance is already 2.95 Å in the minimum before the saddle, which is past what counts as a bond. ", "In RPBE the reactant lies above the free molecule at this structure, so barriers and rates from that state mean little there."], "doubts": ["Some of these results are doubtful; see the notes after them."], "notes_on_the_results": {"doubts": ["In rev-vdW-DF2 1 of 5 starts of SiH3* didn't stay as they were. The lowest of those bonded to a spectator, or changed or pushed off one, 0.59 eV below the given state, which may be short-lived.", "On a rigid slab the saddle has no imaginary mode, so its lowest one is left out of the rates."]}, "run_times": ["a search for a fragment's layers with the learned potential PET-MAD (92 atoms): 2,892 s on 16 vCPUs (AMD EPYC).", "anneals by molecular dynamics, and relaxations with a learned potential, and not DFT (82 atoms): 86 s on one shared H100.", "relaxations with a learned potential, and not DFT (82 atoms): 2 s on one shared H100.", "rev-vdW-DF2 relaxation of a slab in our DFT code, 5 runs (82 atoms): 75 to 153 s each on 16 vCPUs (AMD EPYC).", "rev-vdW-DF2 single point on a slab in our DFT code, with a search for lower electronic states, 3 runs (82 to 90 atoms): 25 to 393 s each on 16 vCPUs (AMD EPYC, Intel Xeon).", "a search for a fragment's poses with the learned potential PET-MAD (80 atoms): 496 s on 16 vCPUs (AMD EPYC).", "a search for a step's saddles with the learned potential PET-MAD, 2 runs (80 to 90 atoms): 965 to 4,593 s each on 16 vCPUs (AMD EPYC, Intel Xeon).", "a search for a fragment's poses among spectators with the learned potential PET-MAD (90 atoms): 1,125 s on 16 vCPUs (Intel Xeon).", "rev-vdW-DF2 search for a saddle and its ends in our DFT code, with the learned potential PET-MAD choosing the steps (90 atoms): 1,384 s on 16 vCPUs (AMD EPYC).", "r²SCAN+rVV10 single point on a slab in our DFT code, with a search for lower electronic states, 2 runs (82 to 90 atoms): 125 to 207 s each on 16 vCPUs (AMD EPYC).", "optB88-vdW single point on a slab in our DFT code, with a search for lower electronic states, 2 runs (82 to 90 atoms): 52 to 69 s each on 16 vCPUs (AMD EPYC).", "RPBE single point on a slab in our DFT code, with a search for lower electronic states, 2 runs (82 to 90 atoms): 42 to 43 s each on 16 vCPUs (AMD EPYC).", "rev-vdW-DF2 force constants of an adsorbate by finite differences in our DFT code, 2 runs (90 atoms): 640 to 1,002 s each on 16 vCPUs (Intel Xeon)."]}